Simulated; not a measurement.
{"formula": "Y2TaC2", "space_group": "C2/c", "property": "electric field gradients and quadrupole couplings", "method": {"name": "r²SCAN", "program": "dft", "known_error": "In our tests on 74 crystals, 83 quadrupole couplings of various elements lay typically 10% from the measured ones, and within 25% four times in five, though small ones can be far off."}, "notes": ["The gradients are for atoms at rest. Vzz is the tensor's principal value of largest size. A coupling is the size of eQVzz/h, for the isotope's tabulated quadrupole moment Q (Stone, IAEA, INDC(NDS)-0833, 2021). A site's number counts its element's sites in the structure's order.", "Spin–orbit coupling is left out, which can move the gradients at and beside Ta. In our tests it moved some heavy elements' by next to nothing, and Bi's in Bi₂Se₃ by over half."], "caution": "Some of these results are doubtful; see the notes after them.", "values": {"sites": {"Y1": {"Vzz_1e21_V_per_m2": -9.2, "asymmetry": 0.0}, "Y2": {"Vzz_1e21_V_per_m2": 13.2, "asymmetry": 0.03}, "Ta": {"Vzz_1e21_V_per_m2": -27.2, "asymmetry": 0.51, "Vzz_axis": "towards a neighbouring C", "isotope": "181Ta", "quadrupole_coupling_size_MHz": 2088, "highest_NQR_line_MHz": 435}, "C": {"Vzz_1e21_V_per_m2": 1.21, "asymmetry": 0.56}}}, "structure": {"cell": {"a": 5.883, "b": 10.563, "c": 5.83, "beta": 107.11}, "sites": [["Y", "4e", 0, 0.0829, 0.25], ["Y", "4e", 0, 0.7595, 0.25], ["Ta", "4e", 0, 0.4504, 0.25], ["C", "8f", 0.2181, 0.4251, 0.9977]], "relaxed_in": "r²SCAN", "starting_structure": "a guess, made by putting other elements into another crystal's structure, and relaxing or resizing it with learned potentials"}, "ground_state": {"method": "r²SCAN", "program": "dft", "energy_above_hull_meV_per_atom": 0, "magnetic_order": "none"}, "notes_on_the_results": {"notes": ["By Löwdin's projections, Ta's d orbitals hold 3.69 electrons, and dxy + dx²−y² − (dxz + dyz)/2 − dz² is +0.02, with z along the axis of Vzz. These counts move charge from anions to cations, so they compare only between sites with like neighbours, and to about 0.03 electron. A positive imbalance makes Vzz more positive, but uneven p orbitals, which aren't counted, often outweigh it.", "At Y1, Y2 and C, a coarser mesh of k-points may change the gradient by up to a quarter, or by 0.04 × 10²¹ V/m² where it is small.", "The remaining notes are on the crystal's structure and ground state.", "The crystal's relaxation began in space group P-1 with 10 atoms in the primitive cell, and ended within 0.03 Å of the higher symmetry of space group C2/c."]}, "run_times": {"this_property": ["r²SCAN single point with electric field gradients, 2 runs (10 atoms): 25 s (1,287 k-points) and 49 s (2,688 k-points) on 16 vCPUs (AMD EPYC).", "r²SCAN single point (10 atoms, 560 k-points): 24 s on 16 vCPUs (AMD EPYC).", "Together these used 26 vCPU-minutes."]}}